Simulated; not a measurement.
{"formula": "Ca3Cu2Ni(PO4)4", "space_group": "P2_1", "property": "electric field gradients and quadrupole couplings", "method": {"name": "r²SCAN+U (U = 3 eV on Cu and 2.4 eV on Ni)", "program": "our DFT code", "known_error": "In our tests on 74 crystals, none a known magnet or with a U, 83 quadrupole couplings lay typically 10% from the measured ones, but small ones can be far off, and in four salts with nearly degenerate d orbitals Fe's Mössbauer splittings were mostly 1.6 to 3 times too large."}, "notes": ["The gradients are for atoms at rest. Vzz is the tensor's principal value of largest size. A coupling is the size of eQVzz/h, for the isotope's tabulated quadrupole moment Q (Stone, IAEA, INDC(NDS)-0833, 2021). A site's number counts its element's sites in the structure's order.", "The gradient at Ni is less sure than the known error says. In our repeats of gradients over 0.3 × 10²¹ V/m² that passed our other checks, our DFT code's and VASP's sizes differed by over a quarter at 17 of 48 sites of Ni and 12 of 44 of Ir, against 4% of all others.", "The gradients are those of the magnetic state, whose order, uneven filling of the orbitals or slight distortion can give a site a gradient or an asymmetry that the structure's symmetry forbids. Where it makes a site's atoms differ, the largest is given. An NQR line leaves out the hyperfine field of that order, which would split it.", "The remaining notes are on the crystal's structure and ground state.", "In our tests on ten oxides and oxychlorides of divalent Cu, the gap in r²SCAN with a U missed measured ones by 0.4 eV on average, and was from 1.0 too narrow to 0.4 too wide.", "r²SCAN+U can choose the wrong magnetic order, or give one to a crystal that really has none.", "Where Cu is beyond divalent, the gap and the moments can be false: r²SCAN with a U gave both to LaCuO₃, whose films are paramagnetic metals (Wang et al., arXiv:2504.07369, 2025)."], "caution": "Some of these results are doubtful; see the notes after them.", "values": {"sites": {"Ca1": {"Vzz_1e21_V_per_m2": -2.81, "asymmetry": 0.5, "isotope": "43Ca", "quadrupole_coupling_size_MHz": 2.78, "highest_NQR_line_MHz": 0.579}, "Ca2": {"Vzz_1e21_V_per_m2": 3.81, "asymmetry": 0.74, "isotope": "43Ca", "quadrupole_coupling_size_MHz": 3.76, "highest_NQR_line_MHz": 0.759}, "Ca3": {"Vzz_1e21_V_per_m2": -2.87, "asymmetry": 0.74, "isotope": "43Ca", "quadrupole_coupling_size_MHz": 2.83, "highest_NQR_line_MHz": 0.571}, "Cu1": {"Vzz_1e21_V_per_m2": 21.1, "asymmetry": 0.55, "Vzz_axis": "towards a neighbouring O", "isotope": "63Cu", "quadrupole_coupling_size_MHz": 112, "highest_NQR_line_MHz": 58.9}, "Cu2": {"Vzz_1e21_V_per_m2": -10.5, "asymmetry": 0.06, "Vzz_axis": "at 86° to its shortest bond (to O)", "isotope": "63Cu", "quadrupole_coupling_size_MHz": 56.0, "highest_NQR_line_MHz": 28.0}, "Ni": {"Vzz_1e21_V_per_m2": 5.95, "asymmetry": 0.8, "isotope": "61Ni", "quadrupole_coupling_size_MHz": 23.3, "highest_NQR_line_MHz": 12.8}, "P1": {"Vzz_1e21_V_per_m2": -2.76, "asymmetry": 0.83}, "P2": {"Vzz_1e21_V_per_m2": -2.19, "asymmetry": 0.85}, "P3": {"Vzz_1e21_V_per_m2": -2.54, "asymmetry": 0.26}, "P4": {"Vzz_1e21_V_per_m2": -2.79, "asymmetry": 0.98}, "O1": {"Vzz_1e21_V_per_m2": 8.01, "asymmetry": 0.27, "isotope": "17O", "quadrupole_coupling_size_MHz": 4.96, "highest_NQR_line_MHz": 1.47}, "O2": {"Vzz_1e21_V_per_m2": 9.6, "asymmetry": 0.35, "isotope": "17O", "quadrupole_coupling_size_MHz": 5.95, "highest_NQR_line_MHz": 1.74}, "O3": {"Vzz_1e21_V_per_m2": 8.11, "asymmetry": 0.64, "isotope": "17O", "quadrupole_coupling_size_MHz": 5.02, "highest_NQR_line_MHz": 1.41}, "O4": {"Vzz_1e21_V_per_m2": 7.62, "asymmetry": 0.31, "isotope": "17O", "quadrupole_coupling_size_MHz": 4.71, "highest_NQR_line_MHz": 1.39}, "O5": {"Vzz_1e21_V_per_m2": 8.53, "asymmetry": 0.34, "isotope": "17O", "quadrupole_coupling_size_MHz": 5.28, "highest_NQR_line_MHz": 1.55}, "O6": {"Vzz_1e21_V_per_m2": 9.27, "asymmetry": 0.24, "isotope": "17O", "quadrupole_coupling_size_MHz": 5.74, "highest_NQR_line_MHz": 1.7}, "O7": {"Vzz_1e21_V_per_m2": 8.12, "asymmetry": 0.95, "isotope": "17O", "quadrupole_coupling_size_MHz": 5.02, "highest_NQR_line_MHz": 1.34}, "O8": {"Vzz_1e21_V_per_m2": 8.11, "asymmetry": 0.16, "isotope": "17O", "quadrupole_coupling_size_MHz": 5.02, "highest_NQR_line_MHz": 1.5}, "O9": {"Vzz_1e21_V_per_m2": 7.99, "asymmetry": 0.19, "isotope": "17O", "quadrupole_coupling_size_MHz": 4.94, "highest_NQR_line_MHz": 1.47}, "O10": {"Vzz_1e21_V_per_m2": -8.45, "asymmetry": 0.88, "isotope": "17O", "quadrupole_coupling_size_MHz": 5.23, "highest_NQR_line_MHz": 1.41}, "O11": {"Vzz_1e21_V_per_m2": 8.63, "asymmetry": 0.13, "isotope": "17O", "quadrupole_coupling_size_MHz": 5.34, "highest_NQR_line_MHz": 1.6}, "O12": {"Vzz_1e21_V_per_m2": 9.1, "asymmetry": 0.5, "isotope": "17O", "quadrupole_coupling_size_MHz": 5.64, "highest_NQR_line_MHz": 1.62}, "O13": {"Vzz_1e21_V_per_m2": 8.29, "asymmetry": 0.53, "isotope": "17O", "quadrupole_coupling_size_MHz": 5.13, "highest_NQR_line_MHz": 1.47}, "O14": {"Vzz_1e21_V_per_m2": 8.53, "asymmetry": 0.61, "isotope": "17O", "quadrupole_coupling_size_MHz": 5.28, "highest_NQR_line_MHz": 1.49}, "O15": {"Vzz_1e21_V_per_m2": 9.21, "asymmetry": 0.32, "isotope": "17O", "quadrupole_coupling_size_MHz": 5.7, "highest_NQR_line_MHz": 1.68}, "O16": {"Vzz_1e21_V_per_m2": 8.07, "asymmetry": 0.23, "isotope": "17O", "quadrupole_coupling_size_MHz": 5.0, "highest_NQR_line_MHz": 1.48}}}, "structure": {"cell": {"a": 8.837, "b": 4.897, "c": 14.772, "beta": 94.29}, "sites": [["Ca", "2a", 0.2161, 0, 0.0169], ["Ca", "2a", 0.2542, 0.976, 0.7498], ["Ca", "2a", 0.2889, 0.9321, 0.4859], ["Cu", "2a", 0.0698, 0.4464, 0.3698], ["Cu", "2a", 0.2516, 0.9634, 0.252], ["Ni", "2a", 0.4177, 0.5113, 0.1273], ["P", "2a", 0.094, 0.4483, 0.1562], ["P", "2a", 0.1267, 0.463, 0.5896], ["P", "2a", 0.3731, 0.5047, 0.9064], ["P", "2a", 0.4048, 0.4804, 0.3452], ["O", "2a", -0.0019, 0.3742, 0.0711], ["O", "2a", 0.0051, 0.4193, 0.2408], ["O", "2a", 0.0384, 0.0484, 0.396], ["O", "2a", 0.143, 0.1539, 0.6092], ["O", "2a", 0.1669, 0.7362, 0.1493], ["O", "2a", 0.1604, 0.5092, 0.4886], ["O", "2a", 0.2365, 0.2539, 0.1649], ["O", "2a", 0.2444, 0.6339, 0.6433], ["O", "2a", 0.263, 0.3712, 0.837], ["O", "2a", 0.257, 0.6624, 0.3346], ["O", "2a", 0.3178, 0.4501, 0.0024], ["O", "2a", 0.3501, 0.1808, 0.3511], ["O", "2a", 0.3768, 0.8224, 0.8939], ["O", "2a", 0.4627, 0.8994, 0.0978], ["O", "2a", 0.4899, 0.5298, 0.2602], ["O", "2a", 0.4932, 0.5683, 0.4318]], "relaxed_in": "r²SCAN+U (U = 3 eV on Cu and 2.4 eV on Ni)", "starting_structure": "a calculated one from the Materials Project"}, "ground_state": {"method": "r²SCAN+U", "program": "our DFT code", "energy_above_hull_meV_per_atom": 0, "magnetic_order": "ferrimagnetic", "kind_of_order_is_decided_in_this_method": false}, "notes_on_the_results": {"notes": ["By Löwdin's projections, Cu1's d orbitals hold 9.23 electrons, and dxy + dx²−y² − (dxz + dyz)/2 − dz² is +0.67, with z along the axis of Vzz; Cu2's d orbitals hold 9.26 electrons, and dxy + dx²−y² − (dxz + dyz)/2 − dz² is −0.66, with z along the axis of Vzz. These counts move charge from anions to cations, so they compare only between sites with like neighbours, and to about 0.03 electron. A positive imbalance makes Vzz more positive, but uneven p orbitals, which aren't counted, often outweigh it.", "Where the asymmetry is near 1, Vzz's sign and axis say little.", "The remaining notes are on the crystal's structure and ground state.", "The magnetic order is undecided, since the lowest states are too close to rank with confidence.", "The gap depends on the order: in r²SCAN+U and on the same k-points, another state, with opposed spins and no net moment, has a gap that is 0.13 eV wider.", "The electrons with a U may settle in several states, and this is the lowest that a search found in this cell."]}, "run_times": {"this_property": ["Our DFT code, r²SCAN+U single point with electric field gradients (52 atoms, 72 k-points, spin-polarised): 3.8 min on 16 vCPUs (AMD EPYC).", "Our DFT code, r²SCAN+U single point (52 atoms, 72 k-points, spin-polarised): 5.3 min on 16 vCPUs (AMD EPYC).", "Together these used 2.4 vCPU-hours."]}}